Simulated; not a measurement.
{"formula": "SbS", "space_group": "P-3m1", "property": "band gap", "method": {"name": "HSE06, without phonons or spin–orbit coupling, but for the values that name the coupling", "program": "dft", "known_error": "In our tests HSE06 closed several narrow gaps, of up to 0.3 eV, and an optical one of 0.75 eV. A zero can also be false where the real crystal has a lower symmetry."}, "notes": ["The calculation keeps the crystal's symmetry, so it could miss a gap that needs orbitals or charges to order, or atoms to pair."], "caution": "The crystal's structure or ground state is in some doubt; see the notes after the results.", "structure": {"cell": {"a": 3.955, "c": 22.842}, "sites": [["Sb", "2c", 0, 0, 0.1216], ["Sb", "2d", "1/3", "2/3", 0.2769], ["Sb", "2d", "1/3", "2/3", 0.5365], ["S", "2c", 0, 0, 0.3388], ["S", "2d", "1/3", "2/3", 0.0609], ["S", "2d", "1/3", "2/3", 0.8001]], "relaxed_in": "r²SCAN+rVV10", "starting_structure": "a guess, made by putting other elements into another crystal's structure, and relaxing or resizing it with learned potentials"}, "values": {"band_gap_eV": 0.0, "band_gap_with_spin_orbit_eV": 0.0}, "ground_state": {"method": "r²SCAN+rVV10", "program": "dft", "energy_above_hull_meV_per_atom": 79, "band_gap_eV": 0.0, "band_gap_with_spin_orbit_eV": 0.0, "magnetic_order": "none"}, "notes_on_the_results": {"notes": ["The bands touch, cross or nearly do, so any gap is under 0.05 eV.", "The band edges aren't followed once the gap has closed, so how far the bands overlap or have crossed is unknown.", "When HSE06 is made self-consistent with spin–orbit coupling, any gap is still under 0.05 eV.", "The remaining notes are on the crystal's structure and ground state.", "The crystal's relaxation moved far from the starting structure.", "Another structure of this formula, one built by analogy with a form of AsS, in space group P2_1/c, made of separate Sb₄S₄ molecules, lies 37 meV per atom below the crystal.", "The ground state's bands, in r²SCAN+rVV10, touch or overlap only slightly, and that functional can close a real gap."]}, "run_times": {"this_property": ["HSE06 single point with band energies (12 atoms, 98 k-points, bands at 4 k-points): 2.1 min on 16 vCPUs (AMD EPYC).", "HSE06+SOC single point with band energies, 4 runs (12 atoms, 98 k-points): from 7.2 min (bands at 1 k-point) to 33 min (bands at 21 k-points) on 32 vCPUs (AMD EPYC), summing to 1.7 h.", "Together these used 54 vCPU-hours."]}}